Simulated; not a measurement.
{"fragment": "Hf(NH2)I2", "formula": "HfH2NI2", "face": "HfN(100)", "about": "Part of a network of reactions for the thermal atomic layer deposition of HfN on itself. The slab was cut from the crystal at rev-vdW-DF2's lattice (a = 4.529 Å), and is 6.9 Å thick, with its lowest 50% of atoms held and Hf and N outermost. In rev-vdW-DF2 it had the lowest surface energy of 6 endings with the film's own formula, of 6 low-index faces that aren't polar, each in its smallest cell. In rev-vdW-DF2's tests of this slab with Cl, CO and an adatom, a finer k-mesh than the energies' moved an energy of adsorption by up to 0.02 eV (1.1%), a wider cell (where the site was the same) by 0.01 eV (0.6%), and more held layers by 0.07 eV (3.0%), where the percentages are of those energies' mean size. Its low work function can bring the program's warning of density in the vacuum, but 7.5 Å more vacuum moved the energies of NH₃, NH₂ and Br by at most 0.001 eV (0.1% of their binding). Vibrations are taken on a rigid slab, so by the reduced mass the stretch of a bond to one of its N, other than H's, can be a quarter or more too low.", "method": "Plane-wave PAW DFT. rev-vdW-DF2 made the structures and vibrations, from starts that learned potentials proposed, and r²SCAN+rVV10, optB88-vdW and RPBE are single points on those structures. optB88-vdW is close kin to rev-vdW-DF2, so their agreement shows little, and RPBE has no dispersion, so it binds large fragments too weakly. A star marks what is adsorbed. Each fragment is alone in its cell on a clean face, where a film that grows is crowded and rough. Energies are electronic, with no zero-point energy unless they say so. The slab is Hf40N40, with its lowest 40 atoms held, in a cell of 1.03 nm² by 25 Å, with a dipole correction. Its k-mesh is 2×2 shifted for structures and 3×3 for energies, which are extrapolated from a Gaussian smearing of 0.2 eV. Each energy had a search for lower electronic states. rev-vdW-DF2's also tested for a magnet, and the other methods have spin only where it found one. Free molecules and solids were relaxed in rev-vdW-DF2 too, in cells and meshes of their own, and each method has one cutoff for them and the slab. Atoms count as bonded within 1.22 times the sum of their covalent radii plus 0.1 Å, and hollows of different stacking aren't told apart. Wavenumbers are with the slab held still, so by the reduced mass the stretch of a bond to one of its atoms is too low, by up to about half where that atom is much the lighter.", "search": "The learned potential PET-MAD relaxed 112 starts, which were made by docking it at random sites. It then tried 64 changes to the lowest. Another learned potential relaxed 144 more starts. DFT relaxed 2 of the proposed structures.", "known_errors": ["Against 9 binding energies of H, O and small molecules on Ru, Rh and Ir, derived from measurements, the mean absolute error was 0.33 eV (29% of the mean size) in rev-vdW-DF2, 0.49 (43%) in r²SCAN+rVV10, 0.33 (29%) in optB88-vdW and 0.29 (25%) in RPBE. In rev-vdW-DF2, all of them were too strong. RPBE's error is mostly that of NH₃ and two alkanes, which it binds too weakly or not at all. In rev-vdW-DF2, 7 differences between them of over 0.2 eV (0.61 on average) were 25% off, and 100% had the right sign. So rev-vdW-DF2 missed our pass mark (0.2 eV and 25%, with differences under 50% off and 85% right in sign). Trends between faces are barely tested. No measured case had a halogen, a precursor or a large ligand, or was on Mo or a compound.", "In all 26 whole reactions that were checked against tabulated enthalpies (of metal halides, carbonyls and RuO₄), all four methods put the way from the gaseous precursor to the film too far uphill, by a mean 1.6 to 1.9 eV a molecule (47% to 57% of the mean size). Their spread doesn't show this error, and how it's shared among the steps is unknown.", "A random 75 early fragments were searched again, about three times as hard and from another seed. In rev-vdW-DF2 that found a state over 0.1 eV lower (3% of a mean formation energy) in 6 of them, by at most 0.8 eV. The larger ones among them had had about 50 to 65 starts on PET-MAD, where later ones have 112."], "formation_energy_eV": {"reaction": "Hf(solid) + 2 HI(g) + NH3(g) → Hf(NH2)I2* + 1.5 H2(g)", "rev-vdW-DF2": -5.93, "r²SCAN+rVV10": -6.68, "optB88-vdW": -6.28, "RPBE": -4.45, "range": "2.23 eV, 38% of their mean size (0.75 eV without RPBE)", "signs": "agree"}, "in_rev-vdW-DF2": {"bonded": "Hf to 4 Hf and 1 N; I to 1 Hf (×2); N to 1 Hf", "bonds_to_the_slab_Å": {"Hf1–N(s)": [2.08], "Hf1–Hf(s)": [3.08, 3.11, 3.14, 3.17], "I2–Hf(s)": [3.0], "I3–Hf(s)": [3.03], "N4–Hf(s)": [2.29]}, "own_bonds_Å": {"Hf1–I2": 3.0, "Hf1–I3": 2.87, "Hf1–N4": 2.17, "N4–H5": 1.03, "N4–H6": 1.03}, "bader_charge_e": -0.54, "bader_charges_e": {"Hf1": 1.38, "I2": -0.64, "I3": -0.64, "N4": -1.34, "H5": 0.35, "H6": 0.35}, "work_function_eV": {"clean": 2.87, "with_it": 3.49}, "d_band_centre_of_the_bonded_atoms_when_clean_eV": 1.44, "moment_of_the_cell_μB": 0.39, "largest_move_of_a_slab_atom_Å": 0.15, "wavenumbers_cm-1": "29 39 54 64 71 81 102 135 155 166 337 471 505 621 650 1461 3328 3408", "structure_Å": "Hf1 0.00 0.00 2.08; I2 1.41 2.50 2.95; I3 -2.51 1.07 2.96; N4 1.91 -1.01 2.27; H5 2.65 -0.53 2.80; H6 1.85 -1.98 2.61; Hf(s) 1.06 2.14 -0.01; Hf(s) 2.10 -0.97 -0.01; Hf(s) -2.04 1.10 -0.04; Hf(s) -1.02 -2.02 -0.01; N(s) 0.04 0.06 0.00"}, "run_times": ["a search for a fragment's poses with the learned potential PET-MAD (86 atoms): 356 s on 16 vCPUs (Intel Xeon).", "relaxations with a learned potential, and not DFT (86 atoms): 17 s on one shared H100.", "rev-vdW-DF2 relaxation of a slab, 3 runs (80 to 86 atoms): 41 to 345 s each on 16 vCPUs (AMD EPYC).", "rev-vdW-DF2 single point on a slab, with a search for lower electronic states, 3 runs (80 to 86 atoms): 50 to 1,903 s each on 16 vCPUs (AMD EPYC, Intel Xeon).", "r²SCAN+rVV10 single point on a slab, with a search for lower electronic states, 2 runs (80 to 86 atoms): 185 to 1,746 s each on 16 vCPUs (AMD EPYC).", "optB88-vdW single point on a slab, with a search for lower electronic states, 2 runs (80 to 86 atoms): 68 to 1,057 s each on 16 vCPUs (AMD EPYC).", "RPBE single point on a slab, with a search for lower electronic states, 2 runs (80 to 86 atoms): 60 to 735 s each on 16 vCPUs (AMD EPYC, Intel Xeon).", "rev-vdW-DF2 force constants of an adsorbate by finite differences in the DFT code (86 atoms): 2,427 s on 16 vCPUs (Intel Xeon)."]}